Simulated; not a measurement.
{"formula": "CsAgPuSeS2", "space_group": "P2_1/m", "property": "magnetic ground state among collinear orders", "method": {"name": "r²SCAN+rVV10", "program": "dft", "known_error": "On compounds of Ce, Yb and the actinides in our tests, it told rightly whether a magnet has a net moment or is an antiferromagnet in 29 of 41, and gave moments to 30 of 43 that have no magnetic order."}, "notes": ["The moments are spins alone, and a site's is that within a sphere whose radius is about 0.4 of its atom's shortest bond.", "A label such as S1 counts that element's sites, in the structure's order.", "The values with spin–orbit coupling rest on a further run, with no atom moved and the spins started along c. All the others leave it out. A small change in an actinide's spin doesn't show that the coupling matters little.", "The polarisation is averaged over about 0.1 eV.", "A partly filled 5f shell has several states in r²SCAN, and a calculation can end in one that is up to 0.1 eV per atom above the lowest, with another gap and another ranking of the magnetic orders.", "The moments on plutonium are the spins alone, without the orbital moment, which opposes the spin and is usually as large or larger. The real moments on plutonium, and their order, may be quite different, or they may vanish. With five 5f electrons plutonium's real moment is about 1 μB at most, and with six it is zero, so a larger spin here doesn't mean a larger real moment.", "The ground state's two gaps alone don't show whether spin–orbit coupling has inverted the bands.", "r²SCAN+rVV10 can give a metal moments that are too large, or that the real one lacks, and can choose the wrong order."], "caution": "Some of these results are doubtful; see the notes after them.", "values": {"magnetic_order": "ferromagnetic", "kind_of_order_is_decided_in_this_method": false, "net_moment_μB_per_formula_unit": 4.01, "magnetisation_T": 0.27, "site_moments_μB": {"Ag": -0.04, "Pu": 4.14, "Se": -0.12, "S1": -0.08, "S2": -0.11}, "with_spin_orbit": {"sizes_of_spin_moments_μB": {"Pu": 3.93}, "net_spin_moment_μB_per_formula_unit": 3.88}, "without_it_on_the_same_k_points": {"sizes_of_spin_moments_μB": {"Pu": 4.14}, "net_spin_moment_μB_per_formula_unit": 4.01}, "list_of_orders": [{"order": "spins opposed in none of the Pu–Pu pairs at 4.08 Å, all at 7.62 Å and none at 7.66 Å", "energy_meV_per_magnetic_atom": -0.1}, {"order": "parallel spins", "energy_meV_per_magnetic_atom": 0}, {"order": "spins opposed in none of the Pu–Pu pairs at 4.08 Å, none at 7.62 Å and all at 7.66 Å", "energy_meV_per_magnetic_atom": 1.1}, {"order": "spins opposed in none of the Pu–Pu pairs at 4.08 Å, all at 7.62 Å and all at 7.66 Å", "energy_meV_per_magnetic_atom": 1.1}, {"order": "spins opposed in all of the Pu–Pu pairs at 4.08 Å, all at 7.62 Å and none at 7.66 Å", "energy_meV_per_magnetic_atom": 25}]}, "structure": {"cell": {"a": 8.894, "b": 4.147, "c": 10.085, "beta": 110.59}, "sites": [["Cs", "2e", 0.2235, 0.25, 0.2532], ["Ag", "2e", 0.0735, 0.25, 0.5995], ["Pu", "2e", 0.6783, 0.25, 0.1489], ["Se", "2e", 0.7541, 0.25, 0.4419], ["S", "2e", 0.1304, 0.25, 0.8639], ["S", "2e", 0.5294, 0.25, 0.8638]], "relaxed_in": "r²SCAN+rVV10", "starting_structure": "a calculated one from the Open Quantum Materials Database"}, "ground_state": {"method": "r²SCAN+rVV10", "program": "dft", "energy_above_hull_meV_per_atom": 23}, "notes_on_the_results": {"notes": ["By their coarse meshes of k-points, the list's energies can be several meV off.", "The magnetic order is undecided, since the lowest states are too close to rank with confidence. One of them has opposed spins and no net moment, and the values are for another.", "No state is clearly lower than this one, of those found from ten collinear starts. The list's distances and energies, per Pu, are from rougher runs with fewer k-points, on the structure relaxed from parallel spins. With the full k-points, and relaxed only where that promised a gain, the best other state lies 0.1 meV per Pu lower. That is so slight that parallel spins are shown by convention. The list leaves out further states, from +11.4 up.", "The minority spin has a gap of 1.46 eV, with the Fermi level within 0.05 eV of its lower edge. r²SCAN puts the filled 5f levels of plutonium too high and the empty ones too low, which can close a gap, and then makes its magnetic order and spin polarisation unreliable."]}}